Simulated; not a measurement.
{"step": "CH2CH(CH)O* + O* → CHCH(CH)O* + OH*", "face": "Ir(211)", "about": "Part of a network of reactions for the thermal atomic layer deposition of Ir on itself. The slab was cut from the crystal at rev-vdW-DF2's lattice (a = 3.859 Å), and is 8.5 Å thick, with its lowest 50% of atoms held. It has (111) terraces three atoms wide, between (100) steps. In rev-vdW-DF2's tests of this slab with Cl, CO and an adatom, a finer k-mesh than the energies' moved an energy of adsorption by up to 0.008 eV (0.4%), a wider cell (where the site was the same) by 0.009 eV (0.5%), and more held layers by 0.02 eV (1.2%), where the percentages are of those energies' mean size.", "method": "Plane-wave PAW DFT in our DFT code. rev-vdW-DF2 made the structures and vibrations, from starts that learned potentials proposed, and r²SCAN+rVV10, optB88-vdW and RPBE are single points on those structures. optB88-vdW is close kin to rev-vdW-DF2, so their agreement shows little, and RPBE has no dispersion, so it binds large fragments too weakly. A star marks what is adsorbed. Each fragment is alone in its cell on a clean face, where a film that grows is crowded and rough. Energies are electronic, with no zero-point energy unless they say so. The slab is Ir72, with its lowest 36 atoms held, in a cell of 1.09 nm² by 25 Å, with a dipole correction. Its k-mesh is 2×2 shifted for structures and 3×3 shifted for energies, which are extrapolated from a Gaussian smearing of 0.2 eV. Each energy had a search for lower electronic states. rev-vdW-DF2's also tested for a magnet, and the other methods have spin only where it found one. Wavenumbers are with the slab held still, so by the reduced mass the stretch of a bond to one of its atoms is too low, by up to about half where that atom is much the lighter. Reactants and products are each at their lowest found, and apart, from runs that aren't among those timed here. Atoms count as bonded within 1.22 times the sum of their covalent radii plus 0.1 Å, and hollows of different stacking aren't told apart.", "search": "The learned potential PET-MAD began 18 scans and 40 guesses with the bonds half made, and refined the lowest, which it also tried at 24 other places. Another learned potential climbed from 32 copies of the lowest tops. DFT tried 3 of the lowest paths, and a lower one may exist. Moves between sites and conformers are taken to be faster than the step. One calculator jumped between all these structures, which is the likely cause of any warning on its trajectory's energy.", "known_errors": ["Against 15 barriers of small molecules on Ru, Rh, Ir and NiAl, derived from measurements (three are those of functionals that match molecular beams, one of them RPBE), the mean absolute error was 0.41 eV (46% of the mean size) in rev-vdW-DF2, 0.50 (55%) in r²SCAN+rVV10, 0.35 (39%) in optB88-vdW and 0.16 (18%) in RPBE. On average rev-vdW-DF2 put the 7 from the gas 0.56 eV (77%) too low, the 5 splittings on the surface 0.29 eV (31%) too low and the 3 recombinations 0.28 eV (22%) too high. In rev-vdW-DF2, 29 differences between them of over 0.2 eV (0.87 on average) were 58% off, and 86% had the right sign. So rev-vdW-DF2 missed our pass mark (0.2 eV and 25%, with differences under 50% off and 85% right in sign). RPBE met it. Trends between faces are barely tested. No measured case had a halogen, a precursor or a large ligand, or was on Mo or a silicide.", "A random 162 steps were searched again on PET-MAD alone, about three times as hard and from another seed. In rev-vdW-DF2 its top was over 0.1 eV lower (about 14% of a typical barrier) in 24, and that much higher in 11. Only 10 of the lower ones were converged saddles that lead to the products, and those were at most 0.5 eV lower.", "As a test of the program alone, VASP made r²SCAN+rVV10 single points on the same structures for 1099 steps of smaller fragments without spin. Its barriers differed from our DFT code's by a mean 0.004 eV (0.6% of their mean size), and by at most 0.03."], "outcome": "The top is a saddle that was converged on DFT's forces, with a negative curvature along its mode. DFT relaxations from its two sides gave the structures before and after it. Those could stop at 0.05 eV/Å, so either may be a shelf and no true minimum.", "top_above_the_reactants_eV": {"rev-vdW-DF2": 1.58, "r²SCAN+rVV10": 1.69, "optB88-vdW": 1.66, "RPBE": 1.68, "range": "0.11 eV, 7% of their mean size (0.11 eV without RPBE)"}, "reaction_energy_eV": {"rev-vdW-DF2": -0.12, "r²SCAN+rVV10": -0.15, "optB88-vdW": -0.06, "RPBE": -0.15, "range": "0.09 eV, 75% of their mean size (0.09 eV without RPBE)", "signs": "agree"}, "rates": {"about": "By transition-state theory, at kT/h over the highest in free energy of the top and the two sides, with no tunnelling, diffusion or count of equivalent paths. Where two fragments meet, a constant is per site, and is to be multiplied by both coverages. The adsorbate's atoms vibrate harmonically on a rigid slab, with imaginary modes and those under 50 cm⁻¹ raised to that, which understates the entropy of what is loosely bound.", "°C": [200, 300, 400], "forward": {"rev-vdW-DF2_zero_point_change_to_the_top_eV": -0.17, "rev-vdW-DF2_prefactor_over_the_top_at_300_°C_per_s": "6.1e+12", "log10_rate_constant_per_s": {"rev-vdW-DF2": [-2.3, 0.4, 2.3], "r²SCAN+rVV10": [-3.5, -0.6, 1.5], "optB88-vdW": [-3.1, -0.3, 1.7], "RPBE": [-3.4, -0.5, 1.5], "range": [1.2, 1.0, 0.8], "range_without_RPBE": [1.2, 1.0, 0.8]}}, "backward": {"rev-vdW-DF2_zero_point_change_to_the_top_eV": -0.15, "rev-vdW-DF2_prefactor_over_the_top_at_300_°C_per_s": "3.1e+12", "log10_rate_constant_per_s": {"rev-vdW-DF2": [-4.0, -1.1, 0.9], "r²SCAN+rVV10": [-5.5, -2.3, -0.1], "optB88-vdW": [-4.2, -1.3, 0.8], "RPBE": [-5.5, -2.3, -0.1], "range": [1.5, 1.2, 1.0], "range_without_RPBE": [1.5, 1.2, 1.0]}}}, "in_rev-vdW-DF2": {"apart": {"CH2CH(CH)O*": "C to 2 Ir; C to 1 Ir; O to 2 Ir", "O*": "O to 2 Ir", "CHCH(CH)O*": "C to 2 Ir (×2); O to 1 Ir", "OH*": "O to 2 Ir"}, "along_the_path": {"before": {"eV_against_the_top_on_the_structures_mesh": -1.62, "parting_C5–H6_Å": 1.1, "forming_H6–O9_Å": 2.94, "bonded": "C to 2 Ir; C to 1 Ir; O to 2 Ir (×2)"}, "top": {"eV_against_the_top_on_the_structures_mesh": 0.0, "parting_C5–H6_Å": 1.44, "forming_H6–O9_Å": 1.23, "bonded": "C to 2 Ir; C to 1 Ir; O to 2 Ir (×2)"}, "after": {"eV_against_the_top_on_the_structures_mesh": -0.82, "parting_C5–H6_Å": 2.83, "forming_H6–O9_Å": 0.98, "bonded": "C to 2 Ir; C to 1 Ir; O to 2 Ir (×2)"}}, "at_the_top": {"bonds_to_the_slab_Å": {"C1–Ir(s)": [2.08, 2.08], "C5–Ir(s)": [2.02], "O8–Ir(s)": [2.07, 2.15], "O9–Ir(s)": [2.02, 2.06]}, "own_bonds_Å": {"C1–H2": 1.1, "C1–C3": 1.51, "C3–H4": 1.11, "C3–C5": 1.52, "C5–H7": 1.11, "C3–O8": 1.47, "H6–O9": 1.23}, "bader_charge_e": -1.32, "bader_charges_e": {"C1": -0.24, "H2": 0.05, "C3": 0.43, "H4": 0.04, "C5": -0.32, "H6": 0.41, "H7": 0.04, "O8": -0.88, "O9": -0.85}, "work_function_eV": {"clean": 5.53, "with_it": 5.27}, "d_band_centre_of_the_bonded_atoms_when_clean_eV": -2.05, "largest_move_of_a_slab_atom_Å": 0.12, "wavenumbers_cm-1": "1616i 189 273 286 317 354 426 466 501 523 566 613 684 754 784 832 893 1020 1095 1157 1196 1207 1252 1345 2844 2889 2954", "structure_Å": "C1 0.00 0.00 0.81; H2 0.87 -0.30 1.41; C3 -0.68 1.21 1.40; H4 -0.94 1.03 2.47; C5 0.05 2.53 1.21; H6 1.21 3.25 1.67; H7 -0.57 3.33 1.67; O8 -1.96 1.50 0.74; O9 1.98 4.21 1.56; Ir(s) 0.41 0.18 -1.23; Ir(s) -1.06 -1.61 0.01; Ir(s) 0.71 2.76 -0.68; Ir(s) -1.72 1.93 -1.35; Ir(s) -3.24 0.04 0.02; Ir(s) 1.08 5.32 0.08; Ir(s) 3.19 3.56 0.07"}}, "run_times": ["a search for a fragment's poses with the learned potential PET-MAD (80 atoms): 449 s on 16 vCPUs (Intel Xeon).", "a search for a step's saddles with the learned potential PET-MAD (81 atoms): 1,278 s on 16 vCPUs (Intel Xeon).", "rev-vdW-DF2 search for a saddle and its ends in our DFT code, with the learned potential PET-MAD choosing the steps, 2 runs (81 atoms): 736 to 1,341 s each on 16 vCPUs (Intel Xeon).", "rev-vdW-DF2 relaxation of a slab in our DFT code (72 atoms): 37 s on 16 vCPUs (AMD EPYC).", "rev-vdW-DF2 single point on a slab in our DFT code, with a search for lower electronic states, 3 runs (72 to 81 atoms): 23 to 515 s each on 16 vCPUs (AMD EPYC).", "r²SCAN+rVV10 single point on a slab in our DFT code, with a search for lower electronic states, 2 runs (72 to 81 atoms): 120 to 171 s each on 16 vCPUs (AMD EPYC).", "optB88-vdW single point on a slab in our DFT code, with a search for lower electronic states, 2 runs (72 to 81 atoms): 48 to 65 s each on 16 vCPUs (AMD EPYC).", "RPBE single point on a slab in our DFT code, with a search for lower electronic states, 2 runs (72 to 81 atoms): 37 to 201 s each on 16 vCPUs (AMD EPYC, Intel Xeon).", "searches for saddles and their ends with a learned potential, and not DFT (81 atoms): 17 s on one shared H100.", "rev-vdW-DF2 force constants of an adsorbate by finite differences in our DFT code, 2 runs (81 atoms): 514 to 606 s each on 16 vCPUs (AMD EPYC, Intel Xeon)."]}